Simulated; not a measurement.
{"title": "K dissolved in NiSi", "series": ["Guests in NiSi, on the Ni site", "Guests in NiSi, on the Si site", "K in silicides, on a metal's site", "K in silicides, on a non-metal's site"], "method": "Plane-wave PAW DFT in our DFT code, in a neutral periodic cell of the ideal crystal, of fixed size, at 0 K, with no zero-point energy or spin–orbit coupling. The learned potential PET-MAD-S 1.6 proposed starting structures, and gives none of the values. r²SCAN relaxed them with quicker settings: a 2×2×2 k-mesh, a smearing of 0.2 eV, coarser grids, larger cores for a host's late metals, and plane waves that fade out around 390 eV. r²SCAN's energies are single points at those structures, on a 6×6×6 mesh (interpolated from a coarser one) with that cutoff at 510 eV and a search for lower electronic and magnetic states, and are extrapolated from a smearing of 0.1 eV to none. PBEsol, RPBE and optB86b-vdW gave single points on the coarse mesh, with spin only where r²SCAN has moments and with those structures stretched to each one's own lattice, and take r²SCAN's correction for the mesh.", "definitions": "A solution energy is that of putting one guest atom in the crystal, and is positive where that costs energy. The guest comes from body-centred cubic K. A removed host atom goes to a reservoir at either of two limits. Each is where the host meets that pure element (face-centred cubic Ni; diamond-cubic Si) or, if that comes first, where the other element's vacancies cost nothing. Each method has its own limits, which are named as in r²SCAN. These are outer bounds, which ignore antisites, the host's other compounds and any that the guest would form. A relaxation volume is by how much the defect would swell the crystal at a fixed shape (which the bulk modulus also assumes), from the cell's pressure. The strain energy is roughly what that swelling would take off the solution energy, and hasn't been taken off. A route's highest saddle includes the making of any vacancy, and so is its activation energy in equilibrium, along its easiest direction. Routes and sites that aren't listed aren't compared, and may be lower.", "known_errors": "These solution energies haven't been checked against measurements. In compounds, activation energies were on average 51% off the measured ones, and 9 of 10 were too high. That misses our mark for the values. In tests, a final mesh 1.6 times as dense moved 9 solution energies by 0.03 eV on average (0.9% of their size, and 0.06 eV at most). Cells of twice the size moved 15 solution energies by 0.05 eV on average (1.4% of their size, and 0.19 eV at most). VASP in our DFT code's place moved 9 solution energies by 0.01 eV on average (0.3% of their size, and 0.03 eV at most).", "doubts": ["Some of these results are doubtful; see the notes after them."], "host": {"name": "NiSi", "structure": "MnP type", "space_group": "Pnma (62)", "r²SCAN lattice constants, Å": [5.113, 3.343, 5.57], "r²SCAN bulk modulus, GPa": 182, "supercell": "96 sites, at least 11.14 Å from their images", "formation energy, eV per atom": {"r²SCAN": -0.47, "PBEsol": -0.59, "RPBE": -0.46, "optB86b-vdW": -0.49}, "r²SCAN mean Bader charges, e": {"Ni": -0.53, "Si": 0.53}, "r²SCAN chemical potentials, in eV from the pure elements'": {"Ni-rich": {"Ni": 0.0, "Si": -0.95}, "Si-rich": {"Ni": -0.95, "Si": 0.0}}}, "sites": {"on the Ni site": {"solution energy, eV": {"against pure Ni": {"r²SCAN": 7.32, "PBEsol": 7.34, "RPBE": 7.03, "optB86b-vdW": 6.85}, "Ni-rich": {"r²SCAN": 7.32, "PBEsol": 7.34, "RPBE": 7.03, "optB86b-vdW": 6.85}, "Si-rich": {"r²SCAN": 6.37, "PBEsol": 6.16, "RPBE": 6.11, "optB86b-vdW": 5.87}}, "agreement": "r²SCAN, PBEsol, RPBE and optB86b-vdW put its value against pure Ni from 6.85 to 7.34 eV, a spread of 7% of r²SCAN's value.", "in r²SCAN": {"guest's nearest atoms' distances, Å": {"Ni": [2.57, 2.65, 2.65], "Si": [2.63, 2.73, 2.74, 2.9, 2.9, 3.09, 3.18, 3.25, 3.25]}, "guest's Bader charge, e": 0.55, "guest's Bader volume, Å³": 13.0, "guest's moment, μB": 0.0, "relaxation volume, Å³": 22.4, "those distances in the perfect crystal, Å": {"Si": [2.26, 2.31, 2.31, 2.36, 2.39, 2.39], "Ni": [2.65, 2.65, 2.69, 2.69]}, "guest's distance from the site, Å": 0.85, "largest move of a host atom, Å": 1.65, "strain energy of the fixed cell, eV": 0.25, "atoms around the guest (x y z from it, Å)": "Ni 2.09 0.00 -1.49; Si 0.67 0.00 2.54; Ni -0.61 1.92 1.72; Ni -0.61 -1.92 1.72; Si 0.36 1.73 -2.09; Si 0.36 -1.74 -2.08; Si -2.29 -1.78 0.03; Si -2.29 1.78 0.03; Si -1.41 -0.01 -2.75; Si -1.67 0.00 2.71; Si 2.84 1.57 0.02; Si 2.84 -1.58 0.02; Ni -3.12 0.00 -1.22; Ni -0.62 3.24 -0.63; Ni -0.62 -3.25 -0.63"}}, "on the Si site": {"solution energy, eV": {"against pure Si": {"r²SCAN": 4.63, "PBEsol": 4.9, "RPBE": 4.64, "optB86b-vdW": 4.28}, "Ni-rich": {"r²SCAN": 3.68, "PBEsol": 3.72, "RPBE": 3.71, "optB86b-vdW": 3.3}, "Si-rich": {"r²SCAN": 4.63, "PBEsol": 4.9, "RPBE": 4.64, "optB86b-vdW": 4.28}}, "agreement": "r²SCAN, PBEsol, RPBE and optB86b-vdW put its value against pure Si from 4.28 to 4.90 eV, a spread of 13% of r²SCAN's value.", "in r²SCAN": {"guest's nearest atoms' distances, Å": {"Ni": [2.56, 2.56, 2.58, 2.58, 2.59, 2.7, 3.31], "Si": [2.86, 2.87, 3.0, 3.1, 3.18, 3.19, 3.3, 3.31]}, "guest's Bader charge, e": 0.56, "guest's Bader volume, Å³": 12.7, "guest's moment, μB": 0.0, "relaxation volume, Å³": 14.9, "those distances in the perfect crystal, Å": {"Ni": [2.26, 2.31, 2.31, 2.36, 2.39, 2.39], "Si": [2.65, 2.65]}, "guest's distance from the site, Å": 0.19, "largest move of a host atom, Å": 0.33, "strain energy of the fixed cell, eV": 0.11, "atoms around the guest (x y z from it, Å)": "Ni 1.17 1.93 -1.21; Ni 1.17 -1.94 -1.21; Ni -1.68 1.90 -0.48; Ni -1.75 0.00 1.91; Ni -1.68 -1.91 -0.48; Ni 1.02 0.00 2.50; Si 1.96 1.74 1.16; Si 1.95 -1.75 1.17; Si -2.52 0.00 -1.63; Si 2.61 -0.01 -1.69; Si -0.63 1.73 -2.60; Si -0.63 -1.73 -2.60; Si 0.07 3.30 0.21; Si 0.07 -3.30 0.21; Ni 0.93 0.00 -3.18; Si -0.61 -1.65 2.98; Si -0.62 1.64 2.99"}}}, "compared": {"Ni-rich": {"lowest of these sites": {"r²SCAN": "Si site", "PBEsol": "Si site", "RPBE": "Si site", "optB86b-vdW": "Si site"}, "each route's highest saddle over the guest on its lowest site, or in a pair with a vacancy where that lies lower, eV": {"by Si vacancies": {"r²SCAN": 1.09, "PBEsol": 1.19, "RPBE": 1.07, "optB86b-vdW": 1.01}}, "such a pair's depth under the lowest site, with its vacancy paid for and with no clusters, eV": {"on Si sites": {"r²SCAN": 0.21, "PBEsol": 0.01, "RPBE": 0.34, "optB86b-vdW": -0.01}}}, "Si-rich": {"lowest of these sites": {"r²SCAN": "Si site", "PBEsol": "Si site", "RPBE": "Si site", "optB86b-vdW": "Si site"}, "each route's highest saddle over the guest on its lowest site, eV": {"by Si vacancies": {"r²SCAN": 1.83, "PBEsol": 2.36, "RPBE": 1.66, "optB86b-vdW": 2.0}}}}, "notes_on_the_results": {"doubts": ["The route by Si vacancies has doubts, which its own record lists."]}, "run_times": ["r²SCAN relaxation of the perfect supercell, in our DFT code (96 atoms): 26 s on 16 vCPUs (AMD EPYC).", "r²SCAN single points at the full cutoff, on the fine mesh with a search for lower electronic states, and on the coarse mesh, in our DFT code (96 atoms): 934 s on 16 vCPUs (AMD EPYC).", "single points in PBEsol, RPBE, optB86b-vdW, in our DFT code (96 atoms): 66 s on 8 vCPUs (AMD EPYC).", "relaxations of a reference crystal or molecule in each functional, in our DFT code, 8 runs (1 to 8 atoms): 6 to 66 s each on 8 vCPUs (AMD EPYC).", "a search for single sites' forms with the learned potential PET-MAD-S 1.6, which only proposes structures, 2 runs (96 atoms): 55 to 73 s each on 4 vCPUs (Intel Xeon).", "r²SCAN relaxations of one site, in our DFT code, 2 runs (96 atoms): 47 to 48 s each on 8 vCPUs (Intel Xeon 6975P-C).", "r²SCAN single points at the full cutoff, on the fine mesh with a search for lower electronic states, and on the coarse mesh, in our DFT code, 2 runs (96 atoms): 40 to 43 s each on one H100.", "single points in PBEsol, RPBE, optB86b-vdW, in our DFT code, 2 runs (96 atoms): 10 to 13 s each on one H100."]}